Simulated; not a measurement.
{"title": "Selective deposition: Hf(OtBu)₄ [tetrakis(tert-butoxo)hafnium] on a layer of the inhibitor hexyne [3-hexyne] on bare Cu(111)", "layer": {"each_molecule_binds_by": "hexyne → C₆H₉* + ½ H₂", "molecules_in_the_full_cell": 4, "molecules_per_nm2": 2.7, "note": "The layer is taken as given here, whether or not it would form and last at a process's temperature."}, "notation": "A star marks what is bound to the surface, and an inhibitor's group is written as its formula in square brackets.", "series": [{"series": "Selective deposition: Hf(OtBu)₄ [tetrakis(tert-butoxo)hafnium] on a layer of hexyne [3-hexyne] on each surface", "what_changes": "the surface"}, {"series": "Selective deposition: each precursor on a layer of hexyne [3-hexyne] on bare Cu(111)", "what_changes": "the precursor"}, {"series": "Selective deposition: Hf(OtBu)₄ [tetrakis(tert-butoxo)hafnium] on a layer of each inhibitor on bare Cu(111)", "what_changes": "the inhibitor"}], "method": {"slab": "The slab was cut from the bulk crystal, with 4 atomic layers. The lowest 2 are held at the bulk's places. Its pattern was then repeated in a wider cell. Learned potentials proposed the layer's packing. For this record DFT relaxed all but the 54 held atoms of the slab's 168 (Cu₁₀₈C₂₄H₃₆), in a periodic cell of 13.08 by 13.08 Å at 120° (1.48 nm²) that is 30 Å high. Those atoms and that height are the full layer's.", "dft": "Plane-wave PAW DFT, with a cutoff of 540 eV (around which the plane waves fade out), a 2×2 mesh of k-points shifted from Γ by 0.5 and 0.5 of a step, Gaussian smearing of 0.2 eV and a dipole correction. Each gas is one molecule in a box, at the same cutoff. Structures were converged on r²SCAN+rVV10's own forces, to 0.05 eV/Å, or at worst 0.1, unless a doubt says otherwise, by our optimiser, in which a learned potential only chooses the next point. Each energy is then a single point with a search for lower electronic states, magnetic ones included. The values in optB88-vdW and rev-vdW-DF2 are such single points on r²SCAN+rVV10's structures, and not those methods' own minima or saddles.", "search": "The structures were proposed by the potential PET-MAD (PET-MAD-S 1.6, learned from r²SCAN without spin), with D3(BJ) added. For binding, the whole precursor was dropped on the layer from up to 26 starts, and the lowest were briefly annealed with the layer. A reaction's own start counts as bound too, unless the potential's way in to it has a hump that would hinder it. A lower start behind such a hump is noted, or listed as a reaction if it binds by over 1.8 eV. Each search's energies count from the lowest, in DFT, of a few forms of the layer alone, among them any lower one that it had itself made. These reactions were searched, unless a note says otherwise: the sort that is fastest on the clean face and up to two others, at the roomiest places that the layer leaves, and the likeliest of a few sorts of attack on the inhibitor. For each, the precursor was lowered into the layer from up to 26 starts, held with its bonds half made, and annealed. The lowest structures were climbed to saddles, or scanned along those bonds. Where the top was low, the precursor was also drawn back out by stages, to look for a higher point on its way in. DFT then converged the best path's top and its products, but didn't follow the path between them. A saddle has a negative curvature in DFT along the reacting bonds, and may have soft unstable motions besides. Where none was reached, the top is a structure that springs held, without the springs' energy, which can lie above or below the true saddle. Where the way in has a top too, the values are for the one whose free energy at 500 K is estimated to be higher, and each rate takes whichever is higher by its own method and temperature. A second learned potential also annealed some of the best structures, and its structure is used where DFT found that clearly lower. A lower pose or path, or another reaction altogether, may exist.", "states": "All of these are r²SCAN+rVV10's, unless a key names another method. An atom's number is its place in the cell, and a bonded neighbour is any atom within about 1.3 times the sum of the covalent radii, which at a saddle can be a mere contact. Energies count from the surface before the step, with any arriving gas far away. The dipole is the whole cell's, and is positive where its positive end is on top. The room above a site is the mean distance to the inhibitors' nearest heavy atom from points 1.5, 3 and 4.5 Å above it, each counted up to 6 Å. Positions are those of the precursor and the atoms that hold it, with the vacuum along +z.", "rates": "Rates are by transition-state theory, from each named method's energies on r²SCAN+rVV10's structures, with a value for each temperature. The spread is the range of the methods' logarithms. rev-vdW-DF2 and optB88-vdW are close kin, so their agreement shows little. Gases are ideal, with their translation, rigid rotation, symmetry number and spin. Estimated vibrations come from a rule of ours, which turns a gas's rigid motions into soft vibrations and is fitted to calculated ones, so their prefactors are only typical ones. On 919 calculated states, most of them outside that fit, it misses the free energy's thermal part by 12% on average (about 13-fold in a rate at 280 °C), and by far more with bulky ligands, so it's shifted to match a like calculated state where there is one. For a bulky precursor that is bonded or reacting on an insulator's layer, that shift instead comes from fits of ours to how tightly its structure is held, made on about 4,000 calculated states. With each face left out in turn, they miss those states' thermal part by 5% on average (about threefold in a rate at 250 °C). They're less sure in the most crowded states, and at a top that is no saddle. On a conductor's layer the same fits are used, and are less sure, since they were made on insulators. They're corrected there by half of their mean miss on the clean face, for that precursor or else for others. Every site is taken to cover 0.2 nm², to match the calculated one, to ignore its neighbours and to trap each molecule that strikes it while it's empty. Desorption follows from that by detailed balance. “At once” marks a constant over kT/h, about 10¹³ s⁻¹, where this theory fails and no spread is given. A reaction's rate is how fast an unreacted site is converted for good, if that were its only reaction. A product can fall back until its by-product leaves, or until a further step uses it up, which is assumed to take a second. Only the time that a site spends unreacted is counted, so a rate can exceed that step's. An H atom that splits off an arriving molecule on a metal is assumed not to return. The rate includes the wait for a molecule, so it can't exceed the collisions, and methods that all reach that limit may still differ on the barrier. Tunnelling, other conformers and a weakly bound molecule's free gliding are left out, so the spread isn't the whole error. These are single steps on an ideal face, and not rates of growth."}, "known_errors": ["This method's transition states missed our check against measurements: r²SCAN+rVV10 put 18 of 19, mostly of small molecules on silicon and metals, lower against the gas than experiments do, and was off by 0.38 eV on average (76% of their mean size, or 3.7 decades in a rate at 250 °C), and rev-vdW-DF2 by 0.30 eV (59%). A second check judged r²SCAN+rVV10's mean errors by pass marks that we fixed beforehand. Its measurements are mostly of small molecules, and its desorptions mostly of weakly bound ones, near 200 K. The 55 free-energy barriers to desorption from metals were 22% off, mostly too high, which passes, but is no better than guessing one value for all (rev-vdW-DF2 was 30% off, mostly too low, and misses). Without Au and Ag r²SCAN+rVV10's error is 32%, which would miss. The 31 on bare oxides and graphite were 18% off, which passes (rev-vdW-DF2 was 29% off, and misses). The 20 prefactors of desorption were 1.5 decades off, mostly too high, which only just passes, but is no better than guessing one value for all. The 16 free-energy barriers to a first reaction on metals were 26% off, mostly too low, which misses (rev-vdW-DF2 was 26% off, mostly too low, and misses). The 14 free-energy barriers to a layer's decomposition on metals were 51% off, mostly too high, which misses, and is no better than guessing one value for all (rev-vdW-DF2 was 50% off, and misses). The worst was four times too high, in a perfect layer that left its fragments no free site, and 3 more layers gave no value. The 10 chances that a precursor reacts at a collision were 4.2 decades off, too high in 8, which misses, and is no better than guessing one value for all (rev-vdW-DF2 was 4.0 decades off, too high in 8, and misses). About half of those references are our estimates from the dose that saturates a face, whereas the calculation is for its best site. The 12 chances that H₂ or CH₄ reacts at a collision with a metal were 1.6 decades off, too high in 12, which passes (rev-vdW-DF2 was 1.0 decades off, too high in 10, and passes). The 43 full layers' densities were 27% off, which misses. On metals the outcome was right for 42 of 43 molecules that react on heating, and 18 of 27 that leave whole, which misses. Another 5 of its slowest cases hadn't ended. No rate was checked for a precursor of Mo, Ru or Hf, on a native oxide, or for any precursor on a layer.", "The layer is one packing in a small periodic cell, on an ideal slab, and a missing molecule repeats in every cell. A real layer has a range of gaps, and boundaries and dirt, and can spread aside to make room. A co-reactant can also change it, as by hydrolysing a silane's remaining ligands. So these numbers don't say whether a real film grows. No barrier in a layer has been checked against a measurement.", "Forty cases on layers were searched again, from another seed and with twice the effort. In r²SCAN+rVV10, 76 bound states moved by 0.06 eV on average (5% of the binding), and three were lower by 0.2 to 0.9 eV. 126 reactions' tops moved by 0.15 eV (13% of their mean distance from the gas's level): 12 were lower by 0.2 to 1.3 eV, and 14 higher by 0.2 to 1.0. So the fastest rate at 250 °C moved over a hundredfold on 17 of 75 faces. Both searches share their potentials and their rules for sites, and can miss the same path.", "Outside the rates, energies are electronic ones, extrapolated to no smearing, with no zero-point, thermal or entropy terms and no spin–orbit coupling. They hold for this slab and coverage, and the slab's size wasn't varied for this case.", "These are calculated steps on ideal slabs, and no forecast of whether or where a film grows, even where the methods agree. A rule that we built on such steps called 22 of 50 published cases of selective deposition rightly (44%), where always saying “no selectivity” gets 25."], "on_the_full_layer": {"the_layer_alone": {"room_above_the_roomiest_site_Å": 2.8, "work_function_eV": 3.19, "dipole_e_Å": 1.44}, "binding": {"doubts": ["Some of these results are doubtful; see the notes after them."], "value": {"quantity": "adsorption energy of the whole precursor, which is negative where it binds", "eV": {"r²SCAN+rVV10": -1.05, "optB88-vdW": -1.38, "rev-vdW-DF2": -0.9}, "agreement": "The slab's 3 methods with dispersion agree on the sign, and span 0.48 eV, or 46% of r²SCAN+rVV10's value."}, "held_by": "no bond or hydrogen bond, going by distances", "shortest_distances_Å": {"its O to an inhibitor's H": 2.55}, "height_of_its_Hf_above_the_undisturbed_layer's_highest_heavy_atom_Å": 2.8, "bader_charge_of_the_bound_molecule_e": 0.0, "notes_on_the_results": {"doubts": ["The search moved inhibitors by up to 2.0 Å across the face, and the energies include that. No barrier to those moves was calculated, so the layer may block more than this shows."]}}, "reactions": [{"sort": "scission of its Hf–OtBu bond", "equation": "Hf(OtBu)₄ → Hf(OtBu)₃* + OtBu*", "outcome": "DFT converged a saddle.", "doubts": ["Its way in between the inhibitors wasn't followed all the way from the gas, and may have a higher point.", "Some of these results are doubtful; see the notes after them."], "values": [{"quantity": "energy of the saddle, from the layer and the gas apart", "eV": {"r²SCAN+rVV10": 2.79, "optB88-vdW": 2.2, "rev-vdW-DF2": 2.92}, "agreement": "The slab's 3 methods with dispersion agree on the sign, and span 0.72 eV, or 26% of r²SCAN+rVV10's value."}, {"quantity": "barrier, from the bound precursor to the saddle", "eV": {"r²SCAN+rVV10": 3.84, "optB88-vdW": 3.58, "rev-vdW-DF2": 3.82}, "agreement": "The slab's 3 methods with dispersion span 0.26 eV, or 7% of r²SCAN+rVV10's value."}, {"quantity": "that top less the same reaction's on the clean face, each from its own reactants apart, in its own cell and at its own best site, which needn't be the same one", "eV": {"r²SCAN+rVV10": 3.82, "optB88-vdW": 2.96, "rev-vdW-DF2": 3.27}, "agreement": "The slab's 3 methods with dispersion agree on the sign, and span 0.86 eV, or 23% of r²SCAN+rVV10's value."}, {"quantity": "reaction energy with all the products on the surface, from the layer and the gas apart", "eV": {"r²SCAN+rVV10": 2.72, "optB88-vdW": 2.49, "rev-vdW-DF2": 2.96}, "agreement": "The slab's 3 methods with dispersion agree on the sign, and span 0.47 eV, or 17% of r²SCAN+rVV10's value."}], "states": [{"state": "the reaction's top", "energy_eV": 2.79, "lengths_Å": {"Hf169–O188": 3.3, "O188–Cu82": 3.57}, "height_of_its_Hf_above_the_undisturbed_layer's_highest_heavy_atom_Å": 1.1, "bonded_neighbours_Å": {"Cu82": "C126 2.16, 9 Cu at 2.52 to 2.60", "Hf169": "O202 1.89, O216 1.90, O174 1.90, H145 2.20, H146 2.34, C139 2.64", "O188": "C185 1.41, Cu99 2.07"}, "bader_charges_e": {"Cu82": 0.14, "Hf169": 2.57, "O188": -1.16}, "work_function_eV": 2.3, "dipole_e_Å": 2.18}, {"state": "the products on the surface", "energy_eV": 2.72, "lengths_Å": {"Hf169–O188": 4.5, "O188–Cu82": 3.36}, "height_of_its_Hf_above_the_undisturbed_layer's_highest_heavy_atom_Å": 2.3, "bonded_neighbours_Å": {"Cu82": "C126 2.16, 9 Cu at 2.46 to 2.57", "Hf169": "O174 1.88, O216 1.89, O202 1.89, H195 2.29, C187 2.41", "O188": "C185 1.35, Cu99 1.98"}, "bader_charges_e": {"Cu82": 0.14, "Hf169": 2.55, "O188": -1.2}, "work_function_eV": 1.52, "dipole_e_Å": 2.81}], "notes_on_the_results": {"doubts": ["Its saddle wasn't followed down to the reactants and the products."]}}, {"sort": "scission of one of its C–H bonds", "equation": "Hf(OtBu)₄ → C₁₆H₃₅HfO₄* + H*, by C–H scission", "outcome": "DFT converged a saddle, which in the learned potential leads from the whole precursor to the products.", "doubts": ["Some of these results are doubtful; see the notes after them."], "values": [{"quantity": "energy of the saddle, from the layer and the gas apart", "eV": {"r²SCAN+rVV10": 1.53, "optB88-vdW": 1.3, "rev-vdW-DF2": 1.78}, "agreement": "The slab's 3 methods with dispersion agree on the sign, and span 0.48 eV, or 31% of r²SCAN+rVV10's value."}, {"quantity": "barrier, from the bound precursor to the saddle", "eV": {"r²SCAN+rVV10": 2.58, "optB88-vdW": 2.68, "rev-vdW-DF2": 2.68}, "agreement": "The slab's 3 methods with dispersion span 0.10 eV, or 4% of r²SCAN+rVV10's value."}, {"quantity": "that top less the same reaction's on the clean face, each from its own reactants apart, in its own cell and at its own best site, which needn't be the same one", "eV": {"r²SCAN+rVV10": 1.87, "optB88-vdW": 1.14, "rev-vdW-DF2": 1.32}, "agreement": "The slab's 3 methods with dispersion agree on the sign, and span 0.73 eV, or 39% of r²SCAN+rVV10's value."}, {"quantity": "reaction energy with all the products on the surface, from the layer and the gas apart", "eV": {"r²SCAN+rVV10": 0.57, "optB88-vdW": 0.41, "rev-vdW-DF2": 0.89}, "agreement": "The slab's 3 methods with dispersion agree on the sign, and span 0.48 eV, or 84% of r²SCAN+rVV10's value."}], "states": [{"state": "the reaction's top", "energy_eV": 1.53, "lengths_Å": {"C170–H176": 1.89, "H176–Cu96": 1.85, "C170–Cu100": 2.2}, "height_of_its_Hf_above_the_undisturbed_layer's_highest_heavy_atom_Å": 1.6, "bonded_neighbours_Å": {"Cu96": "H176 1.85, C111 2.06, C112 2.26, 9 Cu at 2.45 to 2.71", "Cu100": "H176 1.59, C170 2.20, 9 Cu at 2.47 to 2.67", "C170": "H177 1.09, H175 1.09, C171 1.52, Cu100 2.20", "H176": "Cu100 1.59, Cu95 1.81, Cu96 1.85"}, "bader_charges_e": {"Cu96": 0.22, "Cu100": 0.18, "C170": -0.18, "H176": -0.14}, "work_function_eV": 2.91, "dipole_e_Å": 1.68}, {"state": "the products on the surface", "energy_eV": 0.57, "lengths_Å": {"C170–H176": 5.09, "H176–Cu96": 4.02, "C170–Cu100": 2.96}, "height_of_its_Hf_above_the_undisturbed_layer's_highest_heavy_atom_Å": 2.1, "bonded_neighbours_Å": {"Cu96": "C112 2.29, C111 2.38, 9 Cu at 2.45 to 2.70", "Cu100": "9 Cu at 2.43 to 2.56", "C170": "H177 1.10, H175 1.10, C171 1.53, Cu95 2.00", "H176": "Cu101 1.68, Cu105 1.68, Cu104 1.69"}, "bader_charges_e": {"Cu96": 0.15, "Cu100": 0.0, "C170": -0.21, "H176": -0.3}, "work_function_eV": 3.05, "dipole_e_Å": 1.55}], "positions_Å": {"the reaction's top": "Cu95 -3.63 8.80 12.11; Cu96 -1.49 9.99 12.25; Cu100 -1.48 7.52 12.35; Hf169 -1.44 9.68 17.88; C170 -1.95 7.21 14.48; C171 -2.63 7.96 15.61; C172 -2.85 6.97 16.77; C173 -3.98 8.54 15.24; O174 -1.79 9.00 16.08; H175 -2.45 6.25 14.32; H176 -2.23 8.61 13.24; H177 -0.90 7.03 14.71; H178 -1.89 6.61 17.14; H179 -3.45 6.11 16.46; H180 -3.37 7.47 17.59; H181 -4.44 8.99 16.13; H182 -4.65 7.77 14.86; H183 -3.88 9.32 14.48; C184 -4.15 12.16 18.91; C185 -4.24 10.69 19.30; C186 -5.52 10.06 18.75; C187 -4.16 10.52 20.82; O188 -3.13 10.01 18.73; H189 -4.17 12.25 17.82; H190 -4.99 12.73 19.32; H191 -3.22 12.60 19.27; H192 -6.40 10.53 19.20; H193 -5.57 10.21 17.67; H194 -5.54 8.99 18.96; H195 -4.18 9.46 21.08; H196 -3.23 10.94 21.19; H197 -4.99 11.02 21.31; C198 0.45 8.33 21.14; C199 0.14 7.54 19.87; C200 1.42 6.96 19.27; C201 -0.87 6.43 20.15; O202 -0.42 8.43 18.92; H203 0.86 7.68 21.91; H204 1.17 9.12 20.93; H205 -0.47 8.78 21.52; H206 2.12 7.77 19.03; H207 1.20 6.41 18.36; H208 1.91 6.29 19.98; H209 -0.49 5.74 20.90; H210 -1.80 6.86 20.52; H211 -1.08 5.88 19.24; C212 -0.01 13.67 17.74; C213 0.36 12.33 18.35; C214 0.11 12.33 19.86; C215 1.81 11.97 18.05; O216 -0.47 11.34 17.75; H217 0.62 14.47 18.15; H218 0.11 13.65 16.66; H219 -1.06 13.91 17.96; H220 0.73 13.07 20.36; H221 0.34 11.35 20.28; H222 -0.94 12.55 20.06; H223 2.49 12.71 18.50; H224 1.99 11.95 16.98; H225 2.05 10.99 18.46"}, "notes_on_the_results": {"doubts": ["The search moved inhibitors by up to 1.7 Å across the face, and the energies include that. No barrier to those moves was calculated, so the layer may block more than this shows."]}}], "not_searched": ["No attack on the inhibitor was searched, since none of the usual sorts suits it and this precursor."], "rates": {"celsius": [150, 250, 350], "gas_pressure_Pa": 10, "log10_collisions_with_a_site_per_second": [4.1, 4.0, 4.0], "the_whole_molecule": {"vibrations": "estimated", "entropy_of_adsorption_J_per_mol_K_at_250_C_and_1_bar": -249, "desorption": {"log10_prefactor_per_second_at_250_C": 20.8, "arrhenius_activation_energy_eV_at_250_C": {"r²SCAN+rVV10": 0.94, "optB88-vdW": 1.27}, "log10_rate_constant_per_second": {"r²SCAN+rVV10": [9.6, 11.8, "at once"], "rev-vdW-DF2": [11.5, "at once", "at once"], "optB88-vdW": [5.7, 8.6, 10.6], "spread": [5.8, null, null]}}, "log10_share_of_sites_taken_if_it_did_not_react": {"r²SCAN+rVV10": [-5.6, -7.8, -9.2], "rev-vdW-DF2": [-7.4, -9.3, -10.5], "optB88-vdW": [-1.6, -4.6, -6.6], "spread": [5.8, 4.7, 3.9]}}, "reactions": [{"equation": "Hf(OtBu)₄ → Hf(OtBu)₃* + OtBu*", "note": "By r²SCAN+rVV10 at 150 °C its product mostly falls back, so its rate rests on the assumed further step, and would be higher if that is quicker.", "vibrations": "estimated", "over_its_transition_state_from_the_bound_molecule": {"log10_prefactor_per_second_at_250_C": 11.2, "log10_rate_constant_per_second": {"r²SCAN+rVV10": [-33.6, -25.1, -19.3], "rev-vdW-DF2": [-33.4, -24.9, -19.1], "optB88-vdW": [-30.6, -22.6, -17.2], "spread": [3.0, 2.5, 2.1]}}, "log10_rate_per_site_per_second_if_it_were_the_only_reaction": {"r²SCAN+rVV10": [-50.1, -43.9, -39.6], "rev-vdW-DF2": [-52.9, -46.2, -41.5], "optB88-vdW": [-47.4, -41.7, -37.8], "spread": [5.5, 4.5, 3.7]}}, {"equation": "Hf(OtBu)₄ → C₁₆H₃₅HfO₄* + H*, by C–H scission", "note": "By r²SCAN+rVV10 at 150 °C its H could return within a second, so its rate holds only if that H is carried off.", "vibrations": "estimated", "over_its_transition_state_from_the_bound_molecule": {"log10_prefactor_per_second_at_250_C": 11.8, "arrhenius_activation_energy_eV_at_250_C": {"r²SCAN+rVV10": 2.4, "rev-vdW-DF2": 2.5, "optB88-vdW": 2.5}, "log10_rate_constant_per_second": {"r²SCAN+rVV10": [-16.7, -11.2, -7.5], "rev-vdW-DF2": [-17.9, -12.2, -8.3], "optB88-vdW": [-17.9, -12.2, -8.3], "spread": [1.2, 1.0, 0.8]}}, "log10_reverse_rate_constant_per_second": {"r²SCAN+rVV10": [1.5, 3.6, 5.0], "rev-vdW-DF2": [2.2, 4.2, 5.5], "optB88-vdW": [2.2, 4.2, 5.5], "spread": [0.7, 0.6, 0.5]}, "log10_chance_that_a_colliding_molecule_reacts_before_it_leaves": {"r²SCAN+rVV10": [-26.3, -23.0, -20.8], "rev-vdW-DF2": [-29.4, -25.5, -22.8], "optB88-vdW": [-23.6, -20.8, -18.9], "spread": [5.8, 4.7, 3.9]}, "log10_rate_per_site_per_second_if_it_were_the_only_reaction": {"r²SCAN+rVV10": [-22.2, -19.0, -16.8], "rev-vdW-DF2": [-25.3, -21.5, -18.8], "optB88-vdW": [-19.5, -16.8, -14.9], "spread": [5.8, 4.7, 3.9]}}]}}, "on_the_layer_with_one_molecule_missing": {"the_layer_alone": {"room_above_the_roomiest_site_Å": 3.1, "work_function_eV": 3.39, "dipole_e_Å": 1.29}, "binding": {"value": {"quantity": "adsorption energy of the whole precursor, which is negative where it binds", "eV": {"r²SCAN+rVV10": -1.05, "optB88-vdW": -1.37, "rev-vdW-DF2": -0.87}, "agreement": "The slab's 3 methods with dispersion agree on the sign, and span 0.50 eV, or 48% of r²SCAN+rVV10's value."}, "held_by": "no bond or hydrogen bond, going by distances", "shortest_distances_Å": {"its H to the face's Cu": 2.77}, "height_of_its_Hf_above_the_undisturbed_layer's_highest_heavy_atom_Å": 2.8, "bader_charge_of_the_bound_molecule_e": -0.02}, "reactions": [{"sort": "scission of its Hf–OtBu bond", "equation": "Hf(OtBu)₄ → Hf(OtBu)₃* + OtBu*", "outcome": "DFT converged a saddle, which in the learned potential leads from the whole precursor to the products.", "doubts": ["Some of these results are doubtful; see the notes after them."], "values": [{"quantity": "energy of the saddle, from the layer and the gas apart", "eV": {"r²SCAN+rVV10": 1.33, "optB88-vdW": 0.85, "rev-vdW-DF2": 1.47}, "agreement": "The slab's 3 methods with dispersion agree on the sign, and span 0.62 eV, or 47% of r²SCAN+rVV10's value."}, {"quantity": "barrier, from the bound precursor to the saddle", "eV": {"r²SCAN+rVV10": 2.38, "optB88-vdW": 2.22, "rev-vdW-DF2": 2.34}, "agreement": "The slab's 3 methods with dispersion span 0.16 eV, or 7% of r²SCAN+rVV10's value."}, {"quantity": "that top less the same reaction's on the clean face, each from its own reactants apart, in its own cell and at its own best site, which needn't be the same one", "eV": {"r²SCAN+rVV10": 2.37, "optB88-vdW": 1.61, "rev-vdW-DF2": 1.82}, "agreement": "The slab's 3 methods with dispersion agree on the sign, and span 0.76 eV, or 32% of r²SCAN+rVV10's value."}, {"quantity": "reaction energy with all the products on the surface, from the layer and the gas apart", "eV": {"r²SCAN+rVV10": -0.1, "optB88-vdW": -0.11, "rev-vdW-DF2": 0.41}, "agreement": "The slab's 3 methods with dispersion disagree on the sign, and span 0.52 eV, or 520% of r²SCAN+rVV10's value."}], "states": [{"state": "the reaction's top", "energy_eV": 1.33, "lengths_Å": {"Hf154–O159": 3.69, "O159–Cu82": 1.93}, "height_of_its_Hf_above_the_undisturbed_layer's_highest_heavy_atom_Å": 1.7, "bonded_neighbours_Å": {"Cu82": "O159 1.93, C126 2.06, C127 2.15, Cu94 2.41, Cu83 2.50, Cu99 2.61, Cu84 2.68, Cu100 2.83", "Hf154": "O187 1.91, O173 1.92, O201 1.93, C125 2.29, C124 2.76", "O159": "C156 1.40, Cu82 1.93"}, "bader_charges_e": {"Cu82": 0.51, "Hf154": 2.53, "O159": -1.14}, "work_function_eV": 3.17, "dipole_e_Å": 1.46}, {"state": "the products on the surface", "energy_eV": -0.1, "lengths_Å": {"Hf154–O159": 6.39, "O159–Cu82": 3.25}, "height_of_its_Hf_above_the_undisturbed_layer's_highest_heavy_atom_Å": 1.4, "bonded_neighbours_Å": {"Cu82": "C126 2.11, C127 2.23, 9 Cu at 2.48 to 2.69", "Hf154": "O173 1.91, O187 1.92, O201 1.93, C125 2.27", "O159": "C156 1.44, Cu98 2.00, Cu83 2.02, Cu94 2.11"}, "bader_charges_e": {"Cu82": 0.19, "Hf154": 2.51, "O159": -1.14}, "work_function_eV": 2.8, "dipole_e_Å": 1.76}], "notes_on_the_results": {"doubts": ["The search moved inhibitors by up to 2.2 Å across the face, and the energies include that. No barrier to those moves was calculated, so the layer may block more than this shows."]}}, {"sort": "scission of one of its C–H bonds", "equation": "Hf(OtBu)₄ → C₁₆H₃₅HfO₄* + H*, by C–H scission", "outcome": "DFT converged a saddle, which in the learned potential leads from the whole precursor to the products.", "doubts": ["Some of these results are doubtful; see the notes after them."], "values": [{"quantity": "energy of the saddle, from the layer and the gas apart", "eV": {"r²SCAN+rVV10": 0.76, "optB88-vdW": 0.67, "rev-vdW-DF2": 1.06}, "agreement": "The slab's 3 methods with dispersion agree on the sign, and span 0.39 eV, or 51% of r²SCAN+rVV10's value."}, {"quantity": "barrier, from the bound precursor to the saddle", "eV": {"r²SCAN+rVV10": 1.8, "optB88-vdW": 2.04, "rev-vdW-DF2": 1.93}, "agreement": "The slab's 3 methods with dispersion span 0.24 eV, or 13% of r²SCAN+rVV10's value."}, {"quantity": "that top less the same reaction's on the clean face, each from its own reactants apart, in its own cell and at its own best site, which needn't be the same one", "eV": {"r²SCAN+rVV10": 1.1, "optB88-vdW": 0.52, "rev-vdW-DF2": 0.59}, "agreement": "The slab's 3 methods with dispersion agree on the sign, and span 0.58 eV, or 53% of r²SCAN+rVV10's value."}, {"quantity": "reaction energy with all the products on the surface, from the layer and the gas apart", "eV": {"r²SCAN+rVV10": -0.26, "optB88-vdW": -0.18, "rev-vdW-DF2": 0.22}, "agreement": "The slab's 3 methods with dispersion disagree on the sign, and span 0.48 eV, or 185% of r²SCAN+rVV10's value."}], "states": [{"state": "the reaction's top", "energy_eV": 0.76, "lengths_Å": {"C155–H160": 1.75, "H160–Cu98": 1.61, "C155–Cu98": 2.2}, "height_of_its_Hf_above_the_undisturbed_layer's_highest_heavy_atom_Å": 2.5, "bonded_neighbours_Å": {"Cu98": "H160 1.61, C155 2.20, 9 Cu at 2.50 to 2.66", "C155": "H161 1.09, H162 1.09, C156 1.53, Cu98 2.20", "H160": "Cu98 1.61, Cu83 1.83"}, "bader_charges_e": {"Cu98": 0.16, "C155": -0.19, "H160": -0.12}, "work_function_eV": 3.32, "dipole_e_Å": 1.34}, {"state": "the products on the surface", "energy_eV": -0.26, "lengths_Å": {"C155–H160": 3.06, "H160–Cu98": 1.72, "C155–Cu98": 2.1}, "height_of_its_Hf_above_the_undisturbed_layer's_highest_heavy_atom_Å": 2.3, "bonded_neighbours_Å": {"Cu98": "H160 1.72, C155 2.10, 9 Cu at 2.46 to 2.71", "C155": "H162 1.11, H161 1.11, C156 1.55, Cu98 2.10, Cu93 2.34", "H160": "Cu102 1.67, Cu103 1.69, Cu98 1.72"}, "bader_charges_e": {"Cu98": 0.23, "C155": -0.31, "H160": -0.31}, "work_function_eV": 3.26, "dipole_e_Å": 1.39}], "positions_Å": {"the reaction's top": "Cu83 11.64 2.44 12.07; Cu98 9.45 1.27 12.32; Hf154 9.58 3.60 18.09; C155 9.78 2.13 14.33; C156 10.57 1.68 15.56; C157 12.09 1.68 15.40; C158 10.10 0.31 16.02; O159 10.25 2.64 16.57; H160 10.80 1.27 13.20; H161 8.71 2.02 14.54; H162 9.97 3.19 14.15; H163 12.47 2.65 15.06; H164 12.41 0.93 14.67; H165 12.55 1.45 16.36; H166 10.67 -0.02 16.90; H167 10.25 -0.42 15.22; H168 9.05 0.34 16.28; C169 12.61 4.14 20.99; C170 12.32 3.45 19.66; C171 12.81 2.01 19.67; C172 12.95 4.23 18.50; O173 10.90 3.43 19.49; H174 12.12 3.60 21.80; H175 13.68 4.17 21.19; H176 12.22 5.16 20.98; H177 13.90 1.97 19.81; H178 12.34 1.46 20.49; H179 12.56 1.52 18.73; H180 12.71 3.75 17.55; H181 12.56 5.25 18.48; H182 14.03 4.27 18.60; C183 9.71 6.80 19.69; C184 8.96 6.71 18.36; C185 7.46 6.70 18.61; C186 9.35 7.88 17.47; O187 9.33 5.50 17.71; H188 9.46 7.73 20.22; H189 9.45 5.96 20.34; H190 10.79 6.78 19.52; H191 7.18 5.84 19.23; H192 6.91 6.62 17.66; H193 7.14 7.61 19.12; H194 10.43 7.91 17.32; H195 8.88 7.79 16.49; H196 9.03 8.83 17.91; C197 6.37 1.31 17.80; C198 6.76 2.12 19.04; C199 7.08 1.19 20.21; C200 5.65 3.10 19.40; O201 7.93 2.86 18.73; H202 5.45 0.74 17.97; H203 6.21 1.97 16.95; H204 7.17 0.60 17.55; H205 6.20 0.61 20.49; H206 7.40 1.78 21.07; H207 7.89 0.51 19.93; H208 4.73 2.56 19.64; H209 5.45 3.77 18.57; H210 5.94 3.69 20.27"}, "notes_on_the_results": {"doubts": ["The search moved inhibitors by up to 2.4 Å across the face, and the energies include that. No barrier to those moves was calculated, so the layer may block more than this shows."]}}], "not_searched": ["No attack on the inhibitor was searched, since none of the usual sorts suits it and this precursor."], "rates": {"celsius": [150, 250, 350], "gas_pressure_Pa": 10, "log10_collisions_with_a_site_per_second": [4.1, 4.0, 4.0], "the_whole_molecule": {"vibrations": "estimated", "entropy_of_adsorption_J_per_mol_K_at_250_C_and_1_bar": -249, "desorption": {"log10_prefactor_per_second_at_250_C": 20.8, "arrhenius_activation_energy_eV_at_250_C": {"r²SCAN+rVV10": 0.93, "optB88-vdW": 1.26}, "log10_rate_constant_per_second": {"r²SCAN+rVV10": [9.7, 11.8, "at once"], "rev-vdW-DF2": [11.8, "at once", "at once"], "optB88-vdW": [5.9, 8.7, 10.7], "spread": [5.9, null, null]}}, "log10_share_of_sites_taken_if_it_did_not_react": {"r²SCAN+rVV10": [-5.6, -7.8, -9.3], "rev-vdW-DF2": [-7.7, -9.5, -10.7], "optB88-vdW": [-1.8, -4.7, -6.7], "spread": [5.9, 4.8, 4.0]}}, "reactions": [{"equation": "Hf(OtBu)₄ → Hf(OtBu)₃* + OtBu*", "note": "By r²SCAN+rVV10 at 350 °C its product mostly falls back, so its rate rests on the assumed further step, and would be higher if that is quicker, as when its parts move apart on the metal or one of them desorbs.", "vibrations": "estimated", "over_its_transition_state_from_the_bound_molecule": {"log10_prefactor_per_second_at_250_C": 12.1, "log10_rate_constant_per_second": {"r²SCAN+rVV10": [-15.3, -10.1, -6.5], "rev-vdW-DF2": [-14.8, -9.7, -6.2], "optB88-vdW": [-13.4, -8.5, -5.2], "spread": [1.9, 1.6, 1.3]}}, "log10_rate_per_site_per_second_if_it_were_the_only_reaction": {"r²SCAN+rVV10": [-20.9, -18.0, -17.6], "rev-vdW-DF2": [-23.4, -22.4, -21.7], "optB88-vdW": [-17.3, -17.5, -17.6], "spread": [6.1, 4.9, 4.1]}}, {"equation": "Hf(OtBu)₄ → C₁₆H₃₅HfO₄* + H*, by C–H scission", "note": "By r²SCAN+rVV10 at 150 °C its H could return within a second, so its rate holds only if that H is carried off.", "vibrations": "estimated", "over_its_transition_state_from_the_bound_molecule": {"log10_prefactor_per_second_at_250_C": 12.0, "arrhenius_activation_energy_eV_at_250_C": {"r²SCAN+rVV10": 1.62, "rev-vdW-DF2": 1.75, "optB88-vdW": 1.86}, "log10_rate_constant_per_second": {"r²SCAN+rVV10": [-7.3, -3.6, -1.1], "rev-vdW-DF2": [-8.8, -4.9, -2.1], "optB88-vdW": [-10.1, -5.9, -3.0], "spread": [2.8, 2.3, 1.9]}}, "log10_reverse_rate_constant_per_second": {"r²SCAN+rVV10": [0.6, 2.9, 4.4], "rev-vdW-DF2": [2.7, 4.6, 5.8], "optB88-vdW": [2.6, 4.5, 5.8], "spread": [2.1, 1.7, 1.4]}, "log10_chance_that_a_colliding_molecule_reacts_before_it_leaves": {"r²SCAN+rVV10": [-17.0, -15.5, -14.4], "rev-vdW-DF2": [-20.6, -18.4, -16.8], "optB88-vdW": [-15.9, -14.6, -13.7], "spread": [4.7, 3.8, 3.1]}, "log10_rate_per_site_per_second_if_it_were_the_only_reaction": {"r²SCAN+rVV10": [-12.9, -11.4, -10.4], "rev-vdW-DF2": [-16.5, -14.4, -12.8], "optB88-vdW": [-11.9, -10.6, -9.7], "spread": [4.6, 3.8, 3.1]}}]}}, "run_times": ["annealing of the layer with the learned potential PET-MAD and D3(BJ), 2 runs (153 to 168 atoms): 772 to 886 s each on 16 vCPUs (AMD EPYC).", "search for the precursor's poses on the layer with the learned potential PET-MAD and D3(BJ), 2 runs (210 to 225 atoms): 1,344 to 1,668 s each on 16 vCPUs (AMD EPYC, Intel Xeon).", "search for the precursor's reaction in the layer with the learned potential PET-MAD and D3(BJ), 4 runs (210 to 225 atoms): 3,389 to 6,932 s each on 16 vCPUs (AMD EPYC, Intel Xeon).", "r²SCAN+rVV10 relaxation of a molecule in the DFT code, with the learned potential PET-MAD choosing the steps (57 atoms): 172 s on 16 vCPUs (AMD EPYC).", "r²SCAN+rVV10 single point of a molecule in the DFT code, with a search for lower electronic states (57 atoms): 72 s on 16 vCPUs (AMD EPYC).", "r²SCAN+rVV10 relaxation, with the learned potential PET-MAD choosing the steps, 19 runs (153 to 225 atoms): 67 to 1,862 s each on 16 vCPUs (AMD EPYC, Intel Xeon).", "anneals by molecular dynamics, and relaxations with a learned potential, and not DFT, 10 runs (210 to 225 atoms): 137 to 206 s each on one shared H100.", "r²SCAN+rVV10 single point, with a search for lower electronic states, 11 runs (153 to 225 atoms): 1,653 to 5,537 s each on 16 vCPUs (AMD EPYC, Intel Xeon).", "a run of the DFT code that needed more memory, 21 runs (210 to 225 atoms): 396 to 3,465 s each on 16 vCPUs (AMD EPYC, Intel Xeon).", "r²SCAN+rVV10 single point, with a search for lower electronic states (225 atoms): 847 s on 32 vCPUs (AMD EPYC).", "r²SCAN+rVV10 search for a saddle in the DFT code, with the learned potential PET-MAD choosing the steps, 8 runs (210 to 225 atoms): 596 to 2,587 s each on 16 vCPUs (AMD EPYC, Intel Xeon).", "rev-vdW-DF2 single point, with a search for lower electronic states, 2 runs (153 to 168 atoms): 537 to 1,514 s each on 16 vCPUs (AMD EPYC, Intel Xeon).", "optB88-vdW single point, with a search for lower electronic states, 2 runs (153 to 168 atoms): 631 to 722 s each on 16 vCPUs (AMD EPYC).", "rev-vdW-DF2 single point of a molecule in the DFT code, with a search for lower electronic states (57 atoms): 38 s on 16 vCPUs (AMD EPYC).", "optB88-vdW single point of a molecule in the DFT code, with a search for lower electronic states (57 atoms): 37 s on 16 vCPUs (AMD EPYC).", "rev-vdW-DF2 single point, with a search for lower electronic states, 10 runs (210 to 225 atoms): 546 to 1,905 s each on 32 vCPUs (AMD EPYC, Intel Xeon).", "optB88-vdW single point, with a search for lower electronic states, 10 runs (210 to 225 atoms): 433 to 990 s each on 32 vCPUs (AMD EPYC, Intel Xeon)."]}